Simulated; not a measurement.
{"formula": "SrCr3(P2O7)2", "space_group": "P2_1/c", "property": "electric field gradients and quadrupole couplings", "method": {"name": "r²SCAN+U (U = 1 eV on Cr)", "program": "dft", "known_error": "In our tests on 74 crystals, none a known magnet or with a U, 83 quadrupole couplings lay typically 10% from the measured ones, but small ones can be far off, and in four salts with nearly degenerate d orbitals Fe's Mössbauer splittings were mostly 1.6 to 3 times too large."}, "notes": ["The gradients are for atoms at rest. Vzz is the tensor's principal value of largest size. A coupling is the size of eQVzz/h, for the isotope's tabulated quadrupole moment Q (Stone, IAEA, INDC(NDS)-0833, 2021). A site's number counts its element's sites in the structure's order.", "The gradients are those of the magnetic state, whose order, uneven filling of the orbitals or slight distortion can give a site a gradient or an asymmetry that the structure's symmetry forbids. Where it makes a site's atoms differ, the largest is given. An NQR line leaves out the hyperfine field of that order, which would split it.", "The remaining notes are on the crystal's structure and ground state.", "In our tests on oxides, the gap in r²SCAN with a U missed measured ones by 0.5 eV on average, and was about as often too wide as too narrow.", "r²SCAN+U can choose the wrong magnetic order, or give one to a crystal that really has none."], "caution": "The crystal's structure or ground state is in some doubt; see the notes after the results.", "structure": {"cell": {"a": 7.429, "b": 8.142, "c": 9.683, "beta": 111.21}, "sites": [["Sr", "2a", 0, 0, 0], ["Cr", "2b", 0.5, 0, 0], ["Cr", "4e", 0.3067, 0.1213, 0.4766], ["P", "4e", 0.1097, 0.0286, 0.7035], ["P", "4e", 0.4, 0.7219, 0.1944], ["O", "4e", 0.0931, 0.491, 0.8013], ["O", "4e", 0.1214, 0.1492, 0.588], ["O", "4e", 0.1918, 0.6458, 0.1757], ["O", "4e", 0.231, 0.0822, 0.8622], ["O", "4e", 0.3451, 0.6175, 0.6086], ["O", "4e", 0.4949, 0.6014, 0.1225], ["O", "4e", 0.5037, 0.7391, 0.3598]], "relaxed_in": "r²SCAN+U (U = 1 eV on Cr)", "starting_structure": "a guess, made by putting other elements into a known structure and scaling its cell"}, "values": {"sites": {"Sr": {"Vzz_1e21_V_per_m2": 9.56, "asymmetry": 0.58, "isotope": "87Sr", "quadrupole_coupling_size_MHz": 70.5, "highest_NQR_line_MHz": 11.4}, "Cr1": {"Vzz_1e21_V_per_m2": -6.84, "asymmetry": 0.39, "isotope": "53Cr", "quadrupole_coupling_size_MHz": 24.8, "highest_NQR_line_MHz": 12.7}, "Cr2": {"Vzz_1e21_V_per_m2": -3.45, "asymmetry": 0.12, "isotope": "53Cr", "quadrupole_coupling_size_MHz": 12.5, "highest_NQR_line_MHz": 6.27}, "P1": {"Vzz_1e21_V_per_m2": 5.77, "asymmetry": 0.35}, "P2": {"Vzz_1e21_V_per_m2": 6.09, "asymmetry": 0.19}, "O1": {"Vzz_1e21_V_per_m2": 8.4, "asymmetry": 0.35, "Vzz_axis": "towards a neighbouring P", "isotope": "17O", "quadrupole_coupling_size_MHz": 5.2, "highest_NQR_line_MHz": 1.52}, "O2": {"Vzz_1e21_V_per_m2": 8.99, "asymmetry": 0.58, "Vzz_axis": "towards a neighbouring P", "isotope": "17O", "quadrupole_coupling_size_MHz": 5.56, "highest_NQR_line_MHz": 1.58}, "O3": {"Vzz_1e21_V_per_m2": 13.6, "asymmetry": 0.45, "Vzz_axis": "at 20° to its shortest bond (to P)", "isotope": "17O", "quadrupole_coupling_size_MHz": 8.4, "highest_NQR_line_MHz": 2.43}, "O4": {"Vzz_1e21_V_per_m2": 8.65, "asymmetry": 0.39, "Vzz_axis": "towards a neighbouring P", "isotope": "17O", "quadrupole_coupling_size_MHz": 5.35, "highest_NQR_line_MHz": 1.56}, "O5": {"Vzz_1e21_V_per_m2": 8.85, "asymmetry": 0.55, "Vzz_axis": "towards a neighbouring P", "isotope": "17O", "quadrupole_coupling_size_MHz": 5.48, "highest_NQR_line_MHz": 1.56}, "O6": {"Vzz_1e21_V_per_m2": 9.06, "asymmetry": 0.61, "Vzz_axis": "towards a neighbouring P", "isotope": "17O", "quadrupole_coupling_size_MHz": 5.61, "highest_NQR_line_MHz": 1.58}, "O7": {"Vzz_1e21_V_per_m2": 9.59, "asymmetry": 0.44, "Vzz_axis": "towards a neighbouring P", "isotope": "17O", "quadrupole_coupling_size_MHz": 5.94, "highest_NQR_line_MHz": 1.72}}}, "ground_state": {"method": "r²SCAN+U", "program": "dft", "energy_above_hull_meV_per_atom": 42, "magnetic_order": "antiferromagnetic"}, "notes_on_the_results": {"notes": ["By Löwdin's projections, O3's p orbital along the axis of Vzz holds 1.48 electrons, and the two across it 1.81 each on average; O6's p orbital along the axis of Vzz holds 1.56 electrons, and the two across it 1.79 each on average; O7's p orbital along the axis of Vzz holds 1.56 electrons, and the two across it 1.79 each on average. These counts move charge from anions to cations, so they compare only between sites with like neighbours, and to about 0.03 electron. In our tests such counts followed large changes of a gradient, but not always those of about 10%.", "The remaining notes are on the crystal's structure and ground state.", "The electrons with a U may settle in several states, and this is the lowest that a search found in this cell."]}, "run_times": {"this_property": ["r²SCAN+U single point with electric field gradients (88 atoms, 36 k-points, spin-polarised): 6.8 min on 16 vCPUs (AMD EPYC).", "r²SCAN+U single point (88 atoms, 36 k-points, spin-polarised): 8.8 min on 16 vCPUs (AMD EPYC).", "Together these used 4.2 vCPU-hours."]}}